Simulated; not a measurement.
{"formula": "Zn2NiO4", "space_group": "Imma", "property": "band gap", "method": {"name": "HSE06, without phonons or spin–orbit coupling", "program": "dft", "known_error": "In our tests on eight compounds of Cr, Fe, Co or Ni without moments, HSE06's gap was always wider than the measured one, by 0.5 to 2.3 eV, about as much as it lay above plain r²SCAN's."}, "notes": ["Those differ slightly, which adds to the error of any difference between the runs, and can by itself fail a check.", "Coordinates of k are in the reciprocal axes of the conventional cell.", "The remaining notes are on the crystal's structure and ground state.", "r²SCAN+U can choose the wrong magnetic order, or give one to a crystal that really has none."], "caution": "The crystal's structure or ground state is in some doubt; see the notes after the results.", "values": {"band_gap_eV": 0.77, "gap_type": "indirect", "valence_top_at": "Γ", "conduction_bottom_at": "zone-boundary point k = (0, 0, 1)", "least_direct_gap_eV": 0.96, "least_direct_gap_at": "zone-boundary point k = (0, 0, 1)"}, "structure": {"cell": {"a": 5.761, "b": 5.825, "c": 8.444}, "sites": [["Zn", "4c", 0.25, 0.25, 0.25], ["Zn", "4e", 0, 0.25, 0.6411], ["Ni", "4a", 0, 0, 0], ["O", "8h", 0, 0.0148, 0.2214], ["O", "8i", 0.2221, 0.25, 0.9985]], "relaxed_in": "r²SCAN+U (U = 2.4 eV on Ni)", "starting_structure": "a guess, made by putting other elements into another crystal's structure, and relaxing or resizing it with learned potentials"}, "ground_state": {"method": "r²SCAN+U", "program": "dft", "energy_above_hull_meV_per_atom": 75, "band_gap_eV": 0.0, "magnetic_order": "ferrimagnetic"}, "notes_on_the_results": {"notes": ["HSE06 loses the moments that r²SCAN+U has, so its result is for a state without any.", "The structure was relaxed as a metal's, since r²SCAN+U leaves it no gap.", "The remaining notes are on the crystal's structure and ground state.", "The crystal comes out as a metal with its U, which suits insulators: a U favours moments, and an order of charges or orbitals that would open a gap can be missed."]}, "run_times": {"this_property": ["HSE06 single point with band energies, 2 runs (14 atoms, 5×5×5 k-mesh, spin-polarised): 56 s (bands at 13 k-points) and 87 s (bands at 4 k-points) on 16 vCPUs (AMD EPYC).", "PBEsol+U single point, 6 runs (14 atoms, 16 k-points, spin-polarised): 5 to 8 s each on 4 vCPUs (AMD EPYC), summing to 43 s.", "PBEsol+U search for the lowest filling of the orbitals (14 atoms, 16 k-points, spin-polarised, light settings): 12 s on 4 vCPUs (AMD EPYC).", "HSE06 single point with band energies (14 atoms, 5×5×5 k-mesh, bands at 13 k-points, spin-polarised): 8.1 min on 16 vCPUs (AMD EPYC).", "Together these used 2.8 vCPU-hours."]}}